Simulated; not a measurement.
{"formula": "La5Sn2Si", "space_group": "Pbam", "property": "magnetic moments under pressure", "method": {"name": "r²SCAN, from cells of slightly less and more volume with the shape and atoms relaxed, at 0 K", "program": "dft", "known_error": "In our tests of r²SCAN on three strongly magnetic metals, the net moment's fall with pressure was within 12% of the measured one in two of them, but three times too small in YFe₂, and in 29 crystals whose d ln m/d ln V was 1 or more, another meta-GGA found no magnetic order in half, and typically differed by a factor of two in the rest."}, "notes": ["The values leave out spin–orbit coupling.", "The remaining notes are on the crystal's structure and ground state.", "r²SCAN can give a metal moments that are too large, or that the real one lacks, and can choose the wrong order."], "caution": "The crystal's structure or ground state is in some doubt; see the notes after the results.", "structure": {"cell": {"a": 8.493, "b": 13.092, "c": 4.798}, "sites": [["La", "2a", 0, 0, 0], ["La", "4g", 0.146, 0.2928, 0], ["La", "4h", 0.1963, 0.5681, 0.5], ["Sn", "4h", 0.0764, 0.829, 0.5], ["Si", "2c", 0, 0.5, 0]], "relaxed_in": "r²SCAN", "starting_structure": "a calculated one from the Alexandria database"}, "values": {"log_moment_slope_with_log_volume": 0.62, "hydrostatic_bulk_modulus_GPa": 47.2}, "ground_state": {"method": "r²SCAN", "program": "dft", "energy_above_hull_meV_per_atom": 19, "magnetic_order": "ferromagnetic", "kind_of_order_is_decided_in_this_method": false}, "notes_on_the_results": {"notes": ["With 2% less and more volume (steps of 0.02 in ln V), and the shape and atoms relaxed, in the same magnetic order, the pressure changes by +0.98 and −0.91 GPa, which is a bulk modulus of 47.2 GPa. Each 1% of volume changes a by 0.52%, b by 0.32% and c by 0.16%.", "The integral of the spin density's size, which is 0.39 μB per atom, changes by −1.33% when squeezed and by +1.16% when stretched, so d ln m/d ln V is 0.62. The net moment changes by −0.028 and +0.024 μB per formula unit.", "The remaining notes are on the crystal's structure and ground state.", "The crystal lies 19 meV per atom above another structure of this formula, one built by analogy with a form of La₅TcSn₂, in space group Pnma.", "The magnetic order is undecided, since the lowest states are too close to rank with confidence."]}, "run_times": {"this_property": ["r²SCAN relaxation in a fixed cell, 6 runs (16 atoms, 180 k-points, spin-polarised): from 71 s (1 step) to 3.5 min (3 steps) on 16 vCPUs (Intel Xeon), summing to 14 min."]}}